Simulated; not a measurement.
{"formula": "CsVF4", "space_group": "P2/c", "property": "surface energy and band edges", "of": {"face": "(1 0 -1)", "terminations": ["3 F, with 2 V at 0.26 Å beneath it as cut", "Cs2F2, with 3 F at 1.68 Å beneath it as cut"]}, "method": {"name": "r²SCAN+U (U = 1 eV on V) on a slab, with HSE06 for the band edges that are marked so", "program": "dft", "known_error": "Magnets with a gap are untested, and on ten faces of other crystals ionisation energies were on average 0.8 eV too low in r²SCAN and 0.4 eV off in HSE06, and up to 1.7 and 1.1 too low. No slab in those tests had a U."}, "notes": ["The slab was started in the crystal's magnetic order, and no other was tried at the face.", "The band edges are the crystal's own, and leave out the face's states in the gap, which either side may hold.", "The moments are sizes, for each element's outermost atoms, however deep those lie. Each is within a sphere whose radius is about 0.4 of its atom's shortest bond, so a change in that bond at the face changes the value by that alone.", "The cut breaks 17.6 Cs–F (3.04 to 3.23 Å) and 3.9 V–F (1.95 to 2.02 Å) bonds per nm², for the two new faces together.", "The slab's two sides differ, so its energy and stress are their means, and any pair of numbers is in the order of the terminations.", "The slab is bare and stoichiometric. A learned potential (PET-OMat) chose its cut and starting positions, from which r²SCAN+U relaxed it, with its middle held. A reconstruction may have been missed.", "The remaining notes are on the crystal's structure and ground state.", "In our tests on five chlorides and bromides, the gap in r²SCAN with a U was up to 1.5 eV too narrow. We have tested no fluoride, whose gap may be several eV too narrow.", "r²SCAN+U can choose the wrong magnetic order, or give one to a crystal that really has none.", "With a U, an order of the d orbitals can distort a crystal far more than it really does."], "caution": "Some of these results are doubtful; see the notes after them.", "structure": {"cell": {"a": 7.757, "b": 6.568, "c": 10.971, "beta": 134.73}, "sites": [["Cs", "2e", 0, 0.4513, 0.25], ["Cs", "2f", 0.5, 0.5194, 0.25], ["V", "2a", 0, 0, 0], ["V", "2d", 0.5, 0, 0], ["F", "4g", 0.014, 0.2845, 0.9848], ["F", "4g", 0.2066, 0.0284, 0.2451], ["F", "4g", 0.2952, 0.0439, 0.5402], ["F", "4g", 0.4552, 0.2841, 0.987]], "relaxed_in": "r²SCAN+U (U = 1 eV on V)", "starting_structure": "a calculated one from the Materials Project", "slab": {"atoms": 144, "thickness_A": 23.3, "surface_cell": {"a": 7.79, "b": 13.14, "gamma": 90.0}}}, "values": {"mean_surface_energy_J_per_m2": 0.52, "ionisation_energy_eV": [6.31, 3.83], "electron_affinity_eV": [4.45, 1.96], "ionisation_energy_hse06_eV": [7.36, 4.89], "electron_affinity_hse06_eV": [3.73, 1.26], "filled_surface_states_above_valence_top_eV": 0.3, "mean_tensile_surface_stress_averaged_over_directions_N_per_m": -0.1, "outer_atoms_move_out_from_slab_middle_A": [{"F": {"least": -0.13, "greatest": 0.71}}, {"F": -0.1, "Cs": {"least": -0.29, "greatest": -0.17}}], "moment_within_spheres_of_topmost_atoms_μB": [{"V": 1.44}, {"V": 1.5}], "their_moment_within_spheres_in_the_crystal_μB": [{"V": 1.5}, {"V": 1.5}]}, "ground_state": {"method": "r²SCAN+U", "program": "dft", "energy_above_hull_meV_per_atom": 0, "magnetic_order": "antiferromagnetic", "kind_of_order_is_decided_in_this_method": false}, "notes_on_the_results": {"notes": ["In HSE06 the crystal and the slab may have their open shells in different states, so its band edges are less sure.", "In the slab's middle, the orbitals that have a U started from the crystal's own filling. Near its faces they went on from a thinner slab's, which had started from that too. The free atoms were slightly shaken. Some or all of the outer V ions ended in another filling than the crystal's. The outer ions' other fillings weren't searched, and one may lie lower.", "Another cut of this face gives 0.48 J/m², as the mean of its two sides.", "Another cut of this face, which the learned potential puts about as low or lower, wasn't calculated to the end or failed a check.", "The remaining notes are on the crystal's structure and ground state.", "The crystal's structure is within 0.1 Å of space group Pmmn.", "The crystal's relaxation began in space group Pmmn with 24 atoms in the primitive cell, and didn't keep that symmetry.", "The magnetic order is undecided, since the lowest states are too close to rank with confidence."]}, "run_times": {"this_property": ["The learned potential PET-OMat, first guess at the structure, which DFT may not use (48 atoms): 13 s on 4 vCPUs (AMD EPYC).", "The learned potential PET-OMat, screening and relaxations of candidate slabs, 4 runs: from 4.5 min (at most 96 atoms, 1 face) to 18 min (at most 200 atoms, 7 faces) on 16 vCPUs (AMD EPYC), summing to 37 min.", "r²SCAN+U relaxation in a fixed cell, 14 runs (spin-polarised): from 76 s (48 atoms, 18 k-points, 6 steps) to 21 min (96 atoms, 6 k-points, cell with vacuum, 14 steps) on 16 vCPUs (AMD EPYC), summing to 1.8 h.", "r²SCAN+U single point, 21 runs (spin-polarised): from 22 s (48 atoms, 24 k-points) to 16 min (144 atoms, 6 k-points, cell with vacuum) on 16 vCPUs (AMD EPYC), summing to 67 min.", "r²SCAN+U single point with band energies, 5 runs (spin-polarised): from 17 s (48 atoms, 8 k-points, bands at 1 k-point) to 18 min (144 atoms, 12 k-points, bands at 17 k-points, cell with vacuum) on 16 vCPUs (AMD EPYC), summing to 42 min.", "HSE06 single point with band energies (48 atoms, 8 k-points, bands at 2 k-points, spin-polarised): 2.4 min on 32 vCPUs (AMD EPYC).", "HSE06 single point, 2 runs (48 atoms, 4 k-points, spin-polarised, cell with vacuum): 3.0 to 3.6 h each on 16 vCPUs (AMD EPYC).", "HSE06 single point (96 atoms, 2 k-points, spin-polarised, cell with vacuum): 6.7 h on 32 vCPUs (AMD EPYC).", "HSE06 single point, with its SCF unconverged, 3 runs (96 atoms, spin-polarised, cell with vacuum): from 15 min (2 k-points) to 65 min (6 k-points) on 32 vCPUs, summing to 2.0 h.", "Together these used 451 vCPU-hours.", "These runs were for 6 cuts of its faces together."]}}